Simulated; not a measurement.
{"series": "Loss of NMe2 from MO2(NMe2)2 as a radical, in the gas", "what_changes": "the central atom, M", "about": "These values are gathered from the members' own records, and the series may have further members that aren't given here. A pair of members is compared in the methods that have both. The methods disagree on it if two put it in opposite orders, each by more than any stated margin, and it's otherwise too close to tell if one is within that margin. Signs are counted likewise. A percentage is null where the mean size is within the margin. Agreement between methods doesn't show that they're right.", "quantities": [{"quantity": "the reaction's enthalpy at 298 K, in kJ/mol", "methods_and_checks": ["Single points, in Gaussian bases, on PBE0-D3(BJ) structures, with shared vibrational and spin–orbit terms. CCSD(T) is in a triple-zeta basis, with MP2's correction to quadruple zeta. A member may never have been made. The check that follows covers only the members that are marked as within it. On 30 measured transition metals' bond enthalpies (nearly all to F, Cl or methyl, and none of them to Zr or Hf), ωB97M-V is off by a mean of 18 kJ/mol (4.8%), and passes the marks that were set beforehand."], "members": [{"member": "CrO2(NMe2)2", "note": "ωB97M-V's reaction energy is 43 kJ/mol below CCSD(T)'s 261 (both electronic), so the main value is unsure. Its own record has more doubts.", "ωB97M-V": 205.7, "PBE0-D3(BJ)": 216.8, "r²SCAN-D4": 249.5, "ωB97M(2)": 287.2, "CCSD(T)": 249.0}, {"member": "MoO2(NMe2)2", "ωB97M-V": 317.4, "PBE0-D3(BJ)": 320.4, "r²SCAN-D4": 319.2, "ωB97M(2)": 333.5, "CCSD(T)": 329.8}, {"member": "WO2(NMe2)2", "ωB97M-V": 361.4, "PBE0-D3(BJ)": 359.8, "r²SCAN-D4": 353.3, "ωB97M(2)": 375.6, "CCSD(T)": 370.1}], "agreement": {"margin": 4.0, "all methods": {"on_each_member's_sign": {"agree": 3, "disagree": 0}, "on_each_pair's_order": {"agree": 3, "disagree": 0}}, "PBE0-D3(BJ) against ωB97M-V": {"on_each_member's_sign": {"agree": 3, "disagree": 0}, "on_each_pair's_order": {"agree": 3, "disagree": 0}, "mean_difference": 4.17, "mean_absolute_difference_as_percent_of_the_mean_size": 1.8, "mean_absolute_difference_in_changes_between_members_as_percent_of_their_mean_size": 8.2}, "r²SCAN-D4 against ωB97M-V": {"on_each_member's_sign": {"agree": 3, "disagree": 0}, "on_each_pair's_order": {"agree": 3, "disagree": 0}, "mean_difference": 12.5, "mean_absolute_difference_as_percent_of_the_mean_size": 6.1, "mean_absolute_difference_in_changes_between_members_as_percent_of_their_mean_size": 33.3}, "ωB97M(2) against ωB97M-V": {"on_each_member's_sign": {"agree": 3, "disagree": 0}, "on_each_pair's_order": {"agree": 3, "disagree": 0}, "mean_difference": 37.3, "mean_absolute_difference_as_percent_of_the_mean_size": 12.6, "mean_absolute_difference_in_changes_between_members_as_percent_of_their_mean_size": 43.2}, "CCSD(T) against ωB97M-V": {"on_each_member's_sign": {"agree": 3, "disagree": 0}, "on_each_pair's_order": {"agree": 3, "disagree": 0}, "mean_difference": 21.5, "mean_absolute_difference_as_percent_of_the_mean_size": 7.3, "mean_absolute_difference_in_changes_between_members_as_percent_of_their_mean_size": 22.2}}}, {"quantity": "the length of the bond that breaks, in Å", "methods_and_checks": ["Relaxed in PBE0-D3(BJ), in the DFT code. On 33 measured gas-phase bond lengths, PBE0-D3(BJ) is off by a mean of 0.009 Å (0.5%), and passes the marks that were set beforehand."], "members": [{"member": "CrO2(NMe2)2", "PBE0-D3(BJ)": 1.799}, {"member": "MoO2(NMe2)2", "PBE0-D3(BJ)": 1.933}, {"member": "WO2(NMe2)2", "PBE0-D3(BJ)": 1.936}]}]}